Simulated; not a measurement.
{"formula": "BaBiO(BO3)", "space_group": "Pnma", "property": "surface energy and band edges", "of": {"face": "(0 0 1)", "termination": "Ba, with 2 O at 0.59 Å beneath it as cut"}, "method": {"name": "r²SCAN on a slab, with HSE06 for the band edges that are marked so", "program": "dft", "known_error": "In our tests on ten faces, ionisation energies were on average 0.4 eV off in HSE06 and 0.8 in r²SCAN, and up to 1.1 and 1.7 too low (MgO), and seven faces' affinities 0.3 and 0.4 eV off on average, and up to 0.9 and 1.2; the surface energy is untested."}, "notes": ["The cut breaks 13.5 Ba–O (2.81 to 2.89 Å) bonds per nm², for the two new faces together.", "The slab is bare and stoichiometric. A learned potential (PET-OMat) chose its cut and starting positions, from which r²SCAN relaxed it, with its middle held. A reconstruction may have been missed.", "The remaining notes are on the crystal's structure and ground state.", "With spin–orbit coupling a gap in r²SCAN is usually too narrow, so it needn't be nearer the real one than the gap without."], "structure": {"cell": {"a": 8.648, "b": 5.15, "c": 9.715}, "sites": [["Ba", "4c", 0.0069, 0.25, 0.184], ["Bi", "4c", 0.1936, 0.25, 0.562], ["B", "4c", 0.2987, 0.25, 0.9429], ["O", "4c", 0.311, 0.25, 0.0853], ["O", "4c", 0.4241, 0.25, 0.5839], ["O", "8d", 0.2066, 0.5141, 0.3771]], "relaxed_in": "r²SCAN", "starting_structure": "a calculated one from the Materials Project", "slab": {"atoms": 84, "thickness_A": 29.1, "surface_cell": {"a": 5.15, "b": 8.65, "gamma": 90.0}}}, "values": {"surface_energy_J_per_m2": 0.42, "ionisation_energy_eV": 4.95, "electron_affinity_eV": 0.79, "ionisation_energy_hse06_eV": 5.55, "electron_affinity_hse06_eV": 0.55, "gap_at_face_eV": 4.16, "tensile_surface_stress_averaged_over_directions_N_per_m": 0.2, "outer_atoms_move_out_from_slab_middle_A": {"Ba": -0.15}}, "ground_state": {"method": "r²SCAN", "program": "dft", "energy_above_hull_meV_per_atom": 0, "magnetic_order": "none"}, "notes_on_the_results": {"notes": ["The values leave out spin–orbit coupling, which takes the crystal's gap from 4.16 to 3.94 eV, and can move both band edges.", "The remaining notes are on the crystal's structure and ground state.", "Without spin–orbit coupling, a wide gap in r²SCAN of an oxide of Bi is typically within about 10% of the measured edge of absorption."]}, "run_times": {"this_property": ["The learned potential PET-OMat, first guess at the structure, which DFT may not use (28 atoms): 10 s on 4 vCPUs (Intel Xeon).", "The learned potential PET-OMat, screening and relaxations of candidate slabs, 3 runs (at most 128 atoms): from 90 s (1 face) to 12 min (14 faces) on 16 vCPUs, summing to 16 min.", "r²SCAN relaxation in a fixed cell, 6 runs (8 k-points, cell with vacuum): from 40 s (56 atoms, 6 steps) to 87 s (84 atoms, 6 steps) on 16 vCPUs (AMD EPYC), summing to 6.0 min.", "r²SCAN single point, 6 runs (cell with vacuum): from 16 s (56 atoms, 8 k-points) to 95 s (56 atoms, 12 k-points) on 16 vCPUs, summing to 5.7 min.", "r²SCAN single point, 6 runs: from 17 s (28 atoms, 36 k-points) to 75 s (56 atoms, 6 k-points, cell with vacuum) on 4 vCPUs (AMD EPYC), summing to 4.1 min.", "r²SCAN single point with band energies, 3 runs (84 atoms, cell with vacuum): from 66 s (8 k-points, bands at 18 k-points) to 3.0 min (12 k-points, bands at 18 k-points) on 16 vCPUs (AMD EPYC), summing to 6.6 min.", "r²SCAN single point with band energies, 2 runs (28 atoms, bands at 1 k-point): 15 s (18 k-points) and 16 s (16 k-points) on 4 vCPUs (AMD EPYC).", "HSE06 single point with band energies (28 atoms, 18 k-points, bands at 4 k-points): 34 s on 16 vCPUs (AMD EPYC).", "HSE06 single point, 3 runs (56 atoms, cell with vacuum): from 11 min (3 k-points) to 17 min (6 k-points) on 16 vCPUs (AMD EPYC), summing to 40 min.", "Together these used 20 vCPU-hours.", "These runs were for 3 cuts of its faces together."]}}